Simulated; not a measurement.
{"material": "amorphous Ta₆₁Ti₃₉ oxide", "nominal_atomic_percent": {"O": 69.74, "Ta": 18.46, "Ti": 11.8}, "how_its_cells_were_made": "The learned potential PET-MAD-S 1.6 cooled 6 melts of about 98 atoms (starting temperature 3900 to 4400 K) at 86 to 97 K/ps, with its pressure corrected to DFT's, to 45% of their starting temperature, and then to 300 K in a few ps. VASP, in r²SCAN+rVV10 without spin, then relaxed each glass's atoms and volume at 0 K. Springs kept the hot anions from pairing. So fast a quench leaves more disorder than a real glass has, and the composition may really crystallise or unmix.", "cells": 6, "density": {"method": "The volume that VASP's r²SCAN+rVV10 gave after the learned potential's quench.", "known_error": "It was 4% from the measured density (root mean square) in 45 oxide glasses and dense films.", "g_per_cm3": 6.46}, "thermal_conductivity": {"method": "Calculated by the harmonic theory of Allen and Feldman, in r²SCAN+rVV10 without spin, by our plane-wave PAW DFT code. That relaxed each cell's atoms again at its volume, to 0.003 eV/Å, and found its force constants by perturbation theory, at 500 eV and Γ. They were interpolated to 4×4×4 wavevectors, with the long-ranged forces of the Born charges. A mode's diffusivity sums its couplings to the others by the heat flux, and we gave that sum's delta function a Gaussian's standard deviation of 1.2 meV, which is four spacings of the lower half of the modes. The modes have Bose–Einstein statistics, and the structure is frozen at every temperature. Anharmonicity, the long free paths of sound waves, any electrons' heat and a film's interfaces are left out.", "known_error": "It usually reads low, and it failed its check on films. For about 55 bulk oxide glasses at room temperature, it gave a median 0.8 of the measured value, and 0.65 to 1.1 for eight in ten. About a quarter of those were measured as diffusivities, which we multiplied by our own heat capacities. For 19 oxide and nitride films the median was 0.8 too, but that range was 0.5 to 1.6, and it predicted the changes between one laboratory's films no better than assuming none. In–Zn and In–Ga–Zn oxides read 0.45 to 0.75, and no oxide of Hf or Zr could be checked. Other temperatures are nearly unchecked, and the cold values can be much lower still, as Si₃N₄'s was at 100 K.", "numerical_tests": "In tests on three to fourteen oxide cells each, other k-points, a higher cutoff or HSE06 moved the value at 300 K by under 2%. Twice the atoms moved Al₂O₃'s by 2%, and SiO₂'s by −1 ± 8%. VASP's force constants, with our own sum, agreed within 3% in two cells.", "cautions": ["Some of these results are doubtful; see the notes after them."], "at_300_k_w_per_m_k": 0.783, "its_standard_error_over_the_cells": 0.03, "by_cell_at_300_k_w_per_m_k": {"1": 0.782, "2": 0.671, "3": 0.866, "4": 0.747, "5": 0.896, "6": 0.738}, "thermal_diffusivity_at_300_k_mm2_per_s": 0.333, "by_temperature_w_per_m_k": {"100 K": 0.384, "150 K": 0.534, "200 K": 0.643, "250 K": 0.724, "300 K": 0.783, "400 K": 0.862, "500 K": 0.908, "600 K": 0.936}, "notes_on_the_results": {"cautions": ["In cells 1, 2, 3 and 4, some interpolated modes away from Γ are imaginary, and are left out."]}}, "minimum_thermal_conductivity": {"method": "Cahill and Pohl's formula, for comparison, with the speeds of sound from Voigt's averages of VASP's r²SCAN+rVV10 elastic constants. For those a learned potential proposed how the ions follow a strain.", "known_error": "For about 75 oxides and nitrides, the value at 300 K was a median 1.0 times the measured one, and 0.7 to 1.6 for eight in ten. Such cells' Young's moduli average about a fifth under the measured ones, so the speeds are probably a tenth low.", "longitudinal_and_transverse_speeds_km_per_s": [4.61, 2.47], "at_300_k_w_per_m_k": 0.88, "at_high_temperature_w_per_m_k": 0.96}, "thermodynamics": {"method": "Our harmonic sums over the same r²SCAN+rVV10 modes of our DFT code, at constant volume.", "known_error": "They weren't checked against measurements. They leave out anharmonicity, expansion, the glass transition and the configurational entropy.", "heat_capacity_j_per_g_k": {"100 K": 0.148, "150 K": 0.223, "200 K": 0.283, "250 K": 0.329, "300 K": 0.363, "400 K": 0.408, "500 K": 0.435, "600 K": 0.452}, "vibrational_entropy_at_300_k_j_per_k_and_mole_of_atoms": 19.1, "zero_point_energy_mev_per_atom": 73.1}, "vibrations": {"method": "Our sums over the same harmonic r²SCAN+rVV10 modes and Allen–Feldman diffusivities of our DFT code, with the cells pooled. A participation ratio is 1 where all atoms share a mode's energy equally.", "known_error": "They weren't checked against measurements. In four cells of various glasses, VASP's wavenumbers agreed within about 5 cm⁻¹ (root mean square). So small a cell describes the lowest band poorly, and overstates a localised mode's participation ratio.", "columns": ["per cent of the modes", "their mean diffusivity in mm²/s", "per cent of the conductivity at 300 K", "their mean participation ratio at Γ", "per cent of the infrared intensity at Γ, by the Born charges of every cell"], "by_wavenumber_per_cm": {"0 to 100": [9.1, 0.552, 20.3, 0.24, 0.6], "100 to 200": [16.6, 0.367, 23.8, 0.37, 4.3], "200 to 300": [16.9, 0.332, 20.4, 0.42, 12.8], "300 to 400": [14.2, 0.29, 13.5, 0.39, 14.7], "400 to 500": [12.5, 0.239, 8.5, 0.32, 14.9], "500 to 600": [9.6, 0.229, 5.2, 0.25, 18.8], "600 to 700": [9.1, 0.233, 4.1, 0.24, 21.1], "700 to 800": [3.9, 0.239, 1.4, 0.2, 6.3], "800 to 900": [4.3, 0.37, 1.9, 0.22, 4.2], "900 to 1000": [3.6, 0.251, 0.8, 0.16, 2.3], "1000 to 1100": [0.4, 0.037, 0.0, 0.06, 0.0]}}, "dielectric_response": {"method": "Perturbation theory in r²SCAN+rVV10 by our DFT code, on a shifted 2×2×2 mesh, with the ions' part from the harmonic modes at Γ. One soft mode can dominate that part in a cell, so these are medians over every cell.", "known_error": "These weren't themselves checked against measurements. In 356 oxide cells both constants were a median 2% above those of a method in VASP, whose static constant erred by about 25% against measured oxides. That one was 1.6 to 1.8 times too high for five of nine films with much La or Zr, and only 0.4 to 0.6 of the four highest measured constants, those of Nb₂O₅, SrTa₂O₆, LaLuO₃ and a bismuth borate.", "electronic_dielectric_constant": 4.71, "static_dielectric_constant": 24.2, "mean_born_charges_e": {"O": -2.59, "Ta": 6.43, "Ti": 5.19}}, "run_times": ["r²SCAN+rVV10 relaxation, perturbation theory with a field and Allen–Feldman sums in our DFT code, 6 runs (96 to 99 atoms): 496 to 586 s each on 16 vCPUs (AMD EPYC)."]}